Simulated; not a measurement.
{"formula": "MgZn7Se8", "space_group": "F-43m", "property": "Seebeck coefficient against doping and temperature", "of": {"carriers": "electrons"}, "method": {"name": "Boltzmann equation at a constant relaxation time, on HSE06's bands with spin–orbit coupling, as our own script fitted them to its levels and r²SCAN's", "program": "The DFT code and BoltzTraP2 26.3.1"}, "notes": ["BoltzTraP2 interpolated the bands from 38 k-points that symmetry leaves distinct, and misses further points near the edges by about 3 meV.", "Each mass is that of one parabolic band with as many electrons and the same conductivity or Seebeck coefficient.", "While one sign of carrier conducts, the coefficient depends on how the relaxation time changes with energy, and not on its length. The second set of values has scattering in proportion to the density of states, which in doped crystals missed measurements by more, nearly always falling short, and sometimes had the wrong sign.", "The highest power factor is sought among the dopings of 10¹⁷ to 10²¹ per cm³ that give the coefficient the carriers' own sign, and leave the Fermi level within 0.5 eV of the gap.", "Doping only moves the Fermi level in the static crystal's bands, which is crude at 10²¹ per cm³. Phonon drag and polarons are left out, and whether the crystal can be so doped or so heated isn't calculated.", "The remaining notes are on the crystal's structure and ground state.", "The gap in r²SCAN is typically 20 to 30% too narrow, by our tests."], "caution": "Some of these results are doubtful; see the notes after them.", "values": {"net_doping_per_cm3": [1e+18, 1e+19, 1e+20, 1e+21], "seebeck_coefficient_microvolt_per_K": {"300 K": [-247, -89, -23, null], "600 K": [-336, -155, -46, null], "900 K": [-391, -203, -69, null]}, "seebeck_coefficient_with_scattering_by_density_of_states_microvolt_per_K": {"300 K": [-199, -56, -7, null], "600 K": [-283, -109, -16, null], "900 K": [-334, -149, -26, null]}, "conductivity_over_relaxation_time_1e18_per_ohm_m_s": {"300 K": [0.19, 1.8, 13, null], "600 K": [0.18, 1.7, 13, null], "900 K": [0.17, 1.6, 13, null]}, "fermi_level_above_the_conduction_band_bottom_eV": {"300 K": [0.0, 0.11, 0.45, null], "600 K": [-0.07, 0.09, 0.45, null], "900 K": [-0.16, 0.05, 0.43, null]}, "conductivity_mass_in_electron_masses": {"300 K": [0.15, 0.16, 0.21, null], "600 K": [0.16, 0.16, 0.21, null], "900 K": [0.17, 0.17, 0.22, null]}, "seebeck_mass_in_electron_masses": {"300 K": [0.14, 0.15, 0.17, null], "600 K": [0.15, 0.15, 0.17, null], "900 K": [0.15, 0.15, 0.17, null]}, "highest_power_factor_over_relaxation_time_1e10_W_per_m_K2_s": {"300 K": 1.5, "600 K": 4.2, "900 K": 7.4}, "doping_at_that_power_factor_per_cm3": {"300 K": 5e+18, "600 K": 1e+19, "900 K": 3e+19}, "seebeck_coefficient_at_that_power_factor_microvolt_per_K": {"300 K": -131, "600 K": -135, "900 K": -136}, "gap_of_these_bands_eV": 2.37}, "structure": {"cell": {"a": 11.402}, "sites": [["Mg", "4a", 0, 0, 0], ["Zn", "4b", 0.5, 0.5, 0.5], ["Zn", "24g", 0, 0.25, 0.25], ["Se", "16e", 0.128, 0.128, 0.128], ["Se", "16e", 0.6251, 0.6251, 0.6251]], "relaxed_in": "r²SCAN", "starting_structure": "an ordered model of a disordered alloy, made by putting other elements into a structure from the Materials Project or the Crystallography Open Database and relaxing it with the learned potential PET-OMat"}, "ground_state": {"method": "r²SCAN", "program": "dft", "energy_above_hull_meV_per_atom": 9, "magnetic_order": "none"}, "notes_on_the_results": {"notes": ["The bands are r²SCAN's, corrected by a fit to HSE06's own levels at 33 k-points. Near the edges the fit misses a point that is left out of it by about 1 meV, on average.", "The bands have a gap of 2.37 eV, against a gap of 1.83 eV in r²SCAN with spin–orbit coupling.", "Within 0.3 eV of their bottom, the conduction bands have minima at Γ (one valley).", "A null Seebeck coefficient at one doping is where the Fermi level would lie over 0.5 eV beyond the gap, which wasn't calculated."], "on_the_method": {"known_error": "In our only tests with gaps over 1 eV in r²SCAN, on three oxides and TiCoSb, whose gaps reach 2.2 eV, it fell short of all 14 measured coefficients, typically by a third."}}, "run_times": {"this_property": ["r²SCAN+SOC single point with band energies, 4 runs (16 atoms, 3×3×3 k-mesh): from 11 s (bands at 3 k-points) to 32 s (bands at 32 k-points) on 16 vCPUs (AMD EPYC), summing to 86 s.", "r²SCAN+SOC single point with band energies (16 atoms, 3×3×3 k-mesh, bands at 2 k-points): 25 s on 4 vCPUs (AMD EPYC).", "Gaussian-process model of a hybrid's correction to the bands, 3 runs: 1 to 2 s each on 4 vCPUs (AMD EPYC), summing to 5 s.", "HSE06+SOC single point with band energies, 3 runs (16 atoms, 2×2×2 k-mesh, light settings): from 2.7 min (bands at 9 k-points) to 4.0 min (bands at 12 k-points) on 32 vCPUs (AMD EPYC), summing to 9.7 min.", "BoltzTraP2, band interpolation and Boltzmann transport (16 atoms, 30 bands, 38 irreducible k-points): 8 s on 4 vCPUs (AMD EPYC).", "BoltzTraP2, band interpolation and search for valleys (16 atoms, 30 bands, 38 irreducible k-points): 5 s on 4 vCPUs (AMD EPYC).", "Together these used 5.6 vCPU-hours."]}}